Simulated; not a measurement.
{"material": "amorphous SiO₂/largely crystalline HfO₂ with an oxide layer of 75% Ba and 25% Cs", "family": "dipole layers between amorphous silica and largely crystalline hafnia", "design": {"dopant": "Ba", "codopant": "Cs", "share": 25}, "added_cations_1e14_per_cm2": {"Ba": 5.44, "Cs": 1.81}, "method": "Learned potentials made this structure. NEP89 quenched the two films, and PET-MAD relaxed them, and then, with every mass set to 25 u, melted the middle of the stack at 5000 K, held it at 3200 K for 4.5 ps, cooled it to 1400 K in 9 ps and then to 100 K, and relaxed it. r²SCAN at 500 eV (PAW, Γ point, dipole correction) then relaxed it for up to 12 steps, towards 0.12 eV/Å. Atoms tagged 0 stayed where the potentials put them, and those tagged 2 moved as one body. The undoped stacks' and crystalline oxides' values were calculated beforehand in the DFT code, with the same PAW files. A threshold shift is the vacuum step of a blank, which is the same stack with a layer of HfO₂, less this stack's.", "check_against_measurements": "This method missed its check: for six elements, differences between mean shifts were 0.32 V off, where 0.25 was allowed and predicting no change gives 0.44. That supports a large change's direction, and not its size. The other quantities are unchecked. No measured shift was compared for Ba. No measured shift was compared for Cs.", "limits": "There is no silicon channel, gate metal or fixed charge, and the layer was put at the interface by hand. The potentials have no explicit long-range electrostatics. PET-MAD's energies favour large dipoles more than r²SCAN's do, so it probably exaggerates differences between layers. The slab's free faces can set its gap. The melt's height is fixed by an assumed volume for each oxide, which the added thickness mostly repeats.", "note": "This is one small glass. Its step scatters from glass to glass by 0.6 to 1.2 V, depending on the layer, so only the mean of many is a prediction. A state's shares are as the DFT code divides it among the atoms, and another division would give other shares.", "zero_of_the_shifts": "The blank only adds HfO₂ to HfO₂, which should shift nothing, yet its vacuum step lies 0.26 ± 0.05 V from that of the stack with no layer, for an unknown cause. So the zero of these shifts is unsure by about that much, and those from the blank were mostly more negative than the measured ones.", "threshold_shift_of_all_cells_V": {"mean": -1.542, "standard_error": 0.089, "cells": 127, "mean_from_the_stack_with_no_layer": -1.273}, "r2SCAN": {"vacuum_step_hafnia_less_silica_eV": -0.622, "slab_gap_eV": 3.738, "highest_filled_state_shares": {"O": 0.95, "Si": 0.0, "Hf": 0.05, "Ba": 0.0, "Cs": 0.0}, "lowest_empty_state_shares": {"O": 0.58, "Si": 0.03, "Hf": 0.07, "Ba": 0.24, "Cs": 0.08}, "threshold_shift_V": -0.971, "largest_force_left_eV_per_angstrom": 0.063, "dopants": {"Ba": {"effective_coordination_number": 4.77, "oxygen_bond_angstrom": 2.624, "share_of_its_oxygens_on_Si": 0.5, "share_of_its_oxygens_on_Hf": 0.65}, "Cs": {"effective_coordination_number": 6.41, "oxygen_bond_angstrom": 3.091, "share_of_its_oxygens_on_Si": 0.64, "share_of_its_oxygens_on_Hf": 0.57}}, "Si_O_Si_bridges": 42, "oxygens_on_one_Si": 12, "O_O_bonds": 0}, "structure_from_the_learned_potentials": {"cell_angstrom": [10.5, 10.5, 30.0], "elements": "O O O Si O Si O Si O O O Si Si O Si O Si O O Si O O O Si Si O O O Si Si O Si O Si O Si O Si O Si O O Si O Si O O O O Si O O O O O O O O O O Si O Si O Si O O O O O Si O O O O O Hf O Hf Hf Hf Hf O O O O Hf O O Hf O O Hf O O Hf O O Hf O O O Hf O O O O Hf O Hf Hf O O O Hf O Hf O Hf O Hf O O Hf O O O O O O O O O O Hf Hf O Hf O Hf O O Hf O Ba O Cs Ba Cs O O O Ba O O Ba Ba Ba O", "tags": "000101100101110000010110110111000110101010011011010010101100001101010001111121112211212122222212221121112121221222111212111222212112112122122112111111111111111", "positions_angstrom": [[5.747, 2.725, 7.66], [1.735, 3.892, 5.691], [0.318, 4.396, 7.838], [6.172, 3.144, 9.204], [6.294, 5.914, 7.52], [4.742, 4.761, 11.387], [1.683, 3.877, 10.003], [0.259, 4.372, 6.21], [9.318, 0.576, 5.429], [2.478, 6.228, 19.424], [5.131, 6.697, 5.424], [9.679, 9.555, 10.759], [0.693, 4.948, 9.317], [10.495, 6.731, 12.643], [8.843, 1.992, 6.09], [10.344, 5.91, 5.807], [7.461, 5.685, 8.622], [9.013, 8.357, 6.069], [1.593, 8.544, 7.793], [6.852, 8.081, 10.493], [6.5, 4.325, 5.469], [5.629, 8.905, 9.792], [0.747, 4.147, 12.431], [5.953, 2.95, 6.071], [1.544, 7.975, 9.285], [6.419, 7.912, 12.087], [3.918, 0.04, 8.656], [9.969, 5.177, 10.404], [10.242, 8.391, 16.933], [4.224, 8.929, 8.984], [9.634, 3.344, 5.6], [9.035, 6.769, 6.271], [1.346, 0.962, 8.462], [1.939, 3.366, 11.553], [4.629, 6.989, 13.985], [6.416, 5.857, 5.89], [0.383, 8.605, 10.202], [2.049, 9.017, 6.311], [5.094, 4.231, 9.895], [10.226, 0.905, 8.493], [7.104, 6.598, 9.915], [4.352, 7.884, 7.763], [3.193, 3.701, 6.419], [1.441, 6.381, 9.2], [4.8, 7.572, 12.48], [0.735, 9.336, 5.453], [2.972, 8.453, 9.909], [4.431, 6.359, 11.428], [9.304, 1.963, 7.658], [7.249, 4.573, 13.481], [8.743, 6.346, 7.844], [9.842, 10.011, 7.766], [1.933, 1.809, 11.715], [4.4, 3.028, 5.506], [8.21, 8.928, 10.406], [3.531, 5.275, 6.9], [6.352, 1.94, 10.191], [6.0, 4.486, 12.423], [7.236, 1.981, 5.754], [2.794, 10.474, 6.418], [9.833, 9.723, 6.166], [7.792, 6.409, 5.316], [10.14, 5.3, 12.051], [8.648, 4.927, 12.707], [3.943, 6.858, 6.526], [9.797, 0.527, 10.008], [7.516, 4.09, 8.939], [9.793, 9.701, 12.341], [2.828, 7.73, 5.713], [3.059, 2.506, 7.541], [2.815, 0.906, 7.771], [7.322, 3.097, 14.18], [4.061, 8.73, 18.748], [3.444, 3.962, 11.959], [6.061, 6.455, 17.106], [3.51, 6.175, 16.8], [0.49, 5.648, 24.254], [6.547, 1.095, 16.185], [7.06, 6.946, 20.562], [0.745, 1.631, 20.542], [2.241, 8.312, 23.149], [7.489, 5.648, 24.254], [0.152, 5.146, 20.001], [2.663, 0.612, 20.227], [7.49, 6.901, 22.67], [0.219, 2.467, 18.764], [9.239, 8.312, 23.152], [5.466, 6.046, 19.882], [7.487, 4.177, 22.866], [5.736, 3.061, 23.156], [0.488, 9.427, 22.866], [9.238, 4.5, 24.681], [7.49, 0.396, 24.26], [7.487, 1.65, 22.678], [7.777, 10.401, 19.837], [0.489, 0.395, 24.26], [5.744, 9.749, 24.681], [2.239, 4.498, 24.683], [4.166, 6.751, 18.617], [2.197, 3.008, 21.046], [7.492, 9.429, 22.863], [5.717, 8.454, 21.046], [3.923, 9.544, 20.597], [3.647, 2.829, 18.487], [5.734, 1.693, 24.632], [7.978, 5.435, 19.528], [2.237, 6.941, 24.621], [0.826, 6.935, 20.391], [5.739, 6.944, 24.624], [3.988, 5.648, 24.252], [5.612, 2.255, 14.95], [3.986, 4.175, 22.864], [9.237, 9.747, 24.684], [9.241, 1.691, 24.632], [9.274, 9.245, 19.454], [0.167, 10.322, 20.184], [3.958, 2.291, 20.275], [2.236, 1.688, 24.634], [7.189, 1.649, 20.534], [5.736, 4.503, 24.678], [7.968, 6.158, 17.596], [4.601, 3.886, 15.447], [0.191, 7.823, 18.473], [2.237, 3.058, 23.159], [0.489, 6.9, 22.669], [3.989, 6.901, 22.668], [2.242, 9.746, 24.679], [5.743, 2.99, 21.042], [9.241, 6.942, 24.626], [4.542, 1.126, 13.95], [9.106, 4.492, 17.357], [0.489, 1.648, 22.677], [0.768, 8.682, 15.764], [7.679, 7.844, 18.814], [9.237, 3.06, 23.158], [4.989, 5.787, 15.511], [3.986, 1.649, 22.677], [5.742, 8.312, 23.15], [9.316, 7.847, 20.944], [3.991, 0.396, 24.259], [3.994, 9.428, 22.865], [9.226, 2.607, 21.019], [9.241, 3.863, 19.352], [0.489, 4.175, 22.867], [8.541, 7.881, 13.843], [6.992, 5.671, 14.641], [2.471, 0.317, 17.137], [4.324, 0.876, 11.481], [8.772, 2.057, 11.939], [9.082, 7.336, 16.404], [9.422, 9.757, 17.403], [5.267, 0.62, 20.069], [6.248, 9.818, 17.835], [2.282, 8.352, 21.044], [3.948, 8.89, 12.366], [1.844, 4.361, 17.776], [1.606, 8.71, 13.245], [8.841, 1.91, 16.617], [7.702, 2.537, 18.859]]}, "structure_after_r2SCAN": {"cell_angstrom": [10.5, 10.5, 30.0], "elements": "O O O Si O Si O Si O O O Si Si O Si O Si O O Si O O O Si Si O O O Si Si O Si O Si O Si O Si O Si O O Si O Si O O O O Si O O O O O O O O O O Si O Si O Si O O O O O Si O O O O O Hf O Hf Hf Hf Hf O O O O Hf O O Hf O O Hf O O Hf O O Hf O O O Hf O O O O Hf O Hf Hf O O O Hf O Hf O Hf O Hf O O Hf O O O O O O O O O O Hf Hf O Hf O Hf O O Hf O Ba O Cs Ba Cs O O O Ba O O Ba Ba Ba O", "tags": "000101100101110000010110110111000110101010011011010010101100001101010001111121112211212122222212221121112121221222111212111222212112112122122112111111111111111", "positions_angstrom": [[5.747, 2.725, 7.66], [1.735, 3.892, 5.691], [0.318, 4.396, 7.838], [6.152, 3.177, 9.197], [6.294, 5.914, 7.52], [4.751, 4.85, 11.339], [1.664, 3.863, 10.013], [0.259, 4.372, 6.21], [9.318, 0.576, 5.429], [2.63, 6.806, 19.433], [5.131, 6.697, 5.424], [9.706, 9.581, 10.756], [0.717, 4.962, 9.308], [10.599, 6.834, 12.603], [8.843, 1.992, 6.09], [10.344, 5.91, 5.807], [7.461, 5.685, 8.622], [9.013, 8.357, 6.069], [1.593, 8.544, 7.793], [6.878, 8.101, 10.472], [6.5, 4.325, 5.469], [5.674, 8.917, 9.737], [0.759, 4.241, 12.435], [5.953, 2.95, 6.071], [1.565, 7.979, 9.287], [6.433, 7.962, 12.056], [3.918, 0.04, 8.656], [9.999, 5.245, 10.378], [10.363, 8.864, 16.905], [4.241, 8.938, 8.983], [9.634, 3.344, 5.6], [9.035, 6.769, 6.271], [1.346, 0.962, 8.462], [1.949, 3.436, 11.585], [4.572, 7.163, 13.941], [6.416, 5.857, 5.89], [0.4, 8.63, 10.182], [2.049, 9.017, 6.311], [5.079, 4.29, 9.847], [10.226, 0.905, 8.493], [7.118, 6.606, 9.91], [4.352, 7.884, 7.763], [3.193, 3.701, 6.419], [1.489, 6.381, 9.187], [4.805, 7.678, 12.429], [0.735, 9.336, 5.453], [2.993, 8.447, 9.9], [4.44, 6.446, 11.389], [9.304, 1.963, 7.658], [7.268, 4.775, 13.392], [8.743, 6.346, 7.844], [9.842, 10.011, 7.766], [1.953, 1.89, 11.845], [4.4, 3.028, 5.506], [8.248, 8.93, 10.399], [3.531, 5.275, 6.9], [6.33, 1.985, 10.199], [6.041, 4.574, 12.325], [7.236, 1.981, 5.754], [2.794, 10.474, 6.418], [9.833, 9.723, 6.166], [7.792, 6.409, 5.316], [10.189, 5.418, 12.018], [8.674, 5.106, 12.626], [3.943, 6.858, 6.526], [9.794, 0.556, 10.008], [7.516, 4.09, 8.939], [9.828, 9.766, 12.329], [2.828, 7.73, 5.713], [3.059, 2.506, 7.541], [2.815, 0.906, 7.771], [7.405, 3.351, 14.167], [4.193, 9.272, 18.779], [3.458, 4.053, 11.925], [6.279, 6.834, 17.022], [3.672, 6.659, 16.807], [0.671, 6.234, 24.283], [6.662, 1.711, 16.385], [7.233, 7.534, 20.593], [0.928, 2.185, 20.587], [2.422, 8.898, 23.178], [7.67, 6.234, 24.283], [0.337, 5.728, 20.072], [2.85, 1.177, 20.297], [7.671, 7.486, 22.699], [0.395, 3.036, 18.816], [9.42, 8.897, 23.181], [5.648, 6.657, 19.857], [7.668, 4.762, 22.895], [5.917, 3.647, 23.185], [0.669, 10.013, 22.895], [9.418, 5.086, 24.71], [7.671, 0.982, 24.289], [7.668, 2.236, 22.707], [7.99, 11.016, 19.768], [0.67, 0.981, 24.289], [5.924, 10.335, 24.71], [2.42, 5.084, 24.713], [4.298, 7.292, 18.619], [2.369, 3.576, 21.07], [7.673, 10.015, 22.892], [5.906, 9.046, 21.074], [4.095, 10.103, 20.636], [3.802, 3.385, 18.523], [5.915, 2.278, 24.662], [8.164, 6.007, 19.618], [2.418, 7.526, 24.651], [0.983, 7.518, 20.429], [5.92, 7.529, 24.653], [4.169, 6.234, 24.281], [5.697, 2.606, 14.999], [4.166, 4.761, 22.893], [9.418, 10.333, 24.713], [9.421, 2.276, 24.662], [9.46, 9.823, 19.42], [0.398, 10.888, 20.069], [4.135, 2.856, 20.309], [2.417, 2.274, 24.664], [7.359, 2.224, 20.56], [5.917, 5.088, 24.707], [8.132, 6.697, 17.674], [4.644, 4.236, 15.438], [0.294, 8.31, 18.449], [2.418, 3.644, 23.188], [0.67, 7.486, 22.698], [4.17, 7.487, 22.698], [2.422, 10.332, 24.708], [5.92, 3.568, 21.069], [9.422, 7.527, 24.655], [4.805, 1.294, 14.013], [9.324, 5.07, 17.426], [0.67, 2.234, 22.706], [0.946, 9.064, 15.766], [7.835, 8.41, 18.823], [9.418, 3.646, 23.187], [5.094, 6.111, 15.532], [4.167, 2.235, 22.706], [5.923, 8.898, 23.179], [9.496, 8.467, 20.955], [4.172, 0.981, 24.288], [4.174, 10.014, 22.895], [9.414, 3.168, 21.062], [9.432, 4.441, 19.427], [0.67, 4.761, 22.896], [8.6, 7.953, 13.788], [6.988, 5.936, 14.468], [2.43, 0.803, 17.275], [4.364, 0.995, 11.574], [8.752, 2.166, 11.905], [9.169, 7.85, 16.374], [9.611, 10.277, 17.348], [5.454, 1.183, 20.112], [6.365, 10.342, 17.894], [2.458, 8.922, 21.073], [3.995, 9.02, 12.268], [1.963, 4.904, 17.796], [1.674, 8.856, 13.28], [8.981, 2.489, 16.704], [7.869, 3.164, 18.921]]}, "run_times": ["melt and quench of 2 cells with the learned potential PET-MAD, 64 runs (159 atoms): 1,975 to 6,452 s each on 4 vCPUs (AMD EPYC, Intel Xeon).", "r²SCAN relaxation, 127 runs (159 atoms): 155 to 1,009 s each on 16 vCPUs (AMD EPYC, Intel Xeon).", "HSE06 single point, 4 runs (159 atoms): 439 to 896 s each on 16 vCPUs (AMD EPYC, Intel Xeon).", "r²SCAN relaxation (159 atoms): 468 s on 16 vCPUs (AMD EPYC)."]}